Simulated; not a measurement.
{"formula": "Cs2K3NaBr6", "space_group": "C2/m", "property": "Bader charges", "method": {"name": "r²SCAN+rVV10, with Bader's analysis of the density", "program": "our DFT code", "known_error": "In our tests on over 100 crystals, our DFT code's and VASP's mean charges of an element differed by 0.01 e in the median, and by about 0.3 e at most, in perchlorates, where our DFT code's match a calculation with all the electrons."}, "notes": ["A Bader charge is not an oxidation state: in a salt it's usually smaller, and in an alloy it also counts how the atoms share the space.", "Our own script averages the atoms' charges, and gives any maximum of the density on a bond between two like atoms of a non-metal or metalloid to those atoms.", "The remaining notes are on the crystal's structure and ground state.", "The gap of a halide in r²SCAN+rVV10 is typically 25 to 35% too narrow, by our tests."], "values": {"mean_charges_e": {"Cs": 0.82, "K": 0.84, "Na": 0.89, "Br": -0.84}, "mean_basin_volumes_Å3": {"Cs": 39.0, "K": 22.8, "Na": 11.3, "Br": 48.2}}, "structure": {"cell": {"a": 8.288, "b": 14.244, "c": 8.124, "beta": 109.81}, "sites": [["Cs", "4g", 0, 0.1662, 0], ["K", "2c", 0, 0, 0.5], ["K", "4h", 0, 0.3291, 0.5], ["Na", "2b", 0, 0.5, 0], ["Br", "4i", 0.2918, 0, 0.2505], ["Br", "8j", 0.2405, 0.3477, 0.2629]], "relaxed_in": "r²SCAN+rVV10", "starting_structure": "a calculated one from the Alexandria database"}, "ground_state": {"method": "r²SCAN+rVV10", "program": "our DFT code", "energy_above_hull_meV_per_atom": 52, "magnetic_order": "none"}, "run_times": {"this_property": ["Our DFT code, r²SCAN+rVV10 single point with Bader charges (12 atoms, 100 k-points): 11 s on 16 vCPUs (Intel Xeon)."]}}